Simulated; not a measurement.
{"formula": "Y8Si3AsTe4", "space_group": "R-3m", "property": "surface energy and work function", "of": {"face": "(0 0 0 1)", "terminations": ["half a plane of Te, with 4 Y at 1.98 Å beneath it as cut", "half a plane of Te, with 4 Y at 1.98 Å beneath it as cut"]}, "method": {"name": "r²SCAN+rVV10 on a slab", "program": "dft", "known_error": "In our r²SCAN tests, work functions were 0.2 eV too low on average and up to 0.7 (37 faces of 16 crystals), and five elements' mean surface energies within 21% of measurement; compounds' are untested."}, "notes": ["The surface stress is rough: in our test on one face of a metal, it went from 0.8 to 1.9 N/m with the mesh and the thickness.", "The cut leaves half of one plane on each side, and a face that ends in a whole plane can have very different values.", "The cut breaks 19.5 Y–Te (3.12 to 3.15 Å) bonds per nm², for the two new faces together.", "The slab's two sides end in the same planes, but their atoms may lie differently, so its energy and stress are their means, and any pair of numbers has one for each.", "The slab is bare and stoichiometric. A learned potential (PET-OMat) chose its cut and starting positions, from which r²SCAN+rVV10 relaxed it, with its middle held. A reconstruction may have been missed, and no other thickness was tried.", "The values leave out spin–orbit coupling."], "structure": {"cell": {"a": 8.427, "c": 21.16}, "sites": [["Y", "6c", 0, 0, 0.2399], ["Y", "18h", 0.1648, 0.8352, 0.0939], ["Si", "9d", 0.5, 0, 0.5], ["As", "3b", 0, 0, 0.5], ["Te", "3a", 0, 0, 0], ["Te", "9e", 0.5, 0, 0]], "relaxed_in": "r²SCAN+rVV10", "starting_structure": "a calculated one from the Alexandria database", "slab": {"atoms": 32, "thickness_A": 14.1, "surface_cell": {"a": 8.43, "b": 8.43, "gamma": 120.0}}}, "values": {"mean_surface_energy_J_per_m2": 1.18, "work_function_eV": [4.74, 4.72], "mean_tensile_surface_stress_averaged_over_directions_N_per_m": 0.0, "outer_atoms_move_out_from_slab_middle_A": [{"Te": -0.06}, {"Te": -0.05}]}, "ground_state": {"method": "r²SCAN+rVV10", "program": "dft", "energy_above_hull_meV_per_atom": 0, "magnetic_order": "none"}, "run_times": {"this_property": ["The learned potential PET-OMat, first guess at the structure, which DFT may not use (16 atoms): 8 s on 4 vCPUs (AMD EPYC).", "The learned potential PET-OMat, screening and relaxations of candidate slabs, 3 runs (at most 112 atoms): from 28 s (1 face) to 2.3 min (13 faces) on 16 vCPUs, summing to 4.2 min.", "r²SCAN+rVV10 relaxation in a fixed cell, 3 runs (32 atoms, 25 k-points, cell with vacuum): from 39 s (4 steps) to 79 s (5 steps) on 16 vCPUs, summing to 2.6 min.", "r²SCAN+rVV10 single point, 6 runs: from 30 s (16 atoms, 490 k-points) to 66 s (16 atoms, 539 k-points) on 16 vCPUs, summing to 4.6 min.", "Together these used 3.1 vCPU-hours.", "These runs were for 3 cuts of its faces together."]}}